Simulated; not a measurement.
{"formula": "SrCuScS3", "space_group": "P2_1/m", "property": "electric field gradients and quadrupole couplings", "method": {"name": "r²SCAN", "program": "dft", "known_error": "In our tests on 74 crystals, 83 quadrupole couplings of various elements lay typically 10% from the measured ones, and within 25% four times in five, though small ones can be far off."}, "notes": ["The gradients are for atoms at rest. Vzz is the tensor's principal value of largest size. A coupling is the size of eQVzz/h, for the isotope's tabulated quadrupole moment Q (Stone, IAEA, INDC(NDS)-0833, 2021). A site's number counts its element's sites in the structure's order.", "The remaining notes are on the crystal's structure and ground state.", "r²SCAN puts Cu's and Ag's filled d levels too high, so such a compound's gap is typically 0.6 to 1.1 eV too narrow, and can close."], "caution": "The crystal's structure or ground state is in some doubt; see the notes after the results.", "structure": {"cell": {"a": 7.958, "b": 3.818, "c": 8.545, "beta": 105.77}, "sites": [["Sr", "2e", 0.2007, 0.25, 0.2438], ["Cu", "2e", 0.0856, 0.25, 0.5907], ["Sc", "2e", 0.6751, 0.25, 0.1612], ["S", "2e", 0.1097, 0.25, 0.8647], ["S", "2e", 0.5509, 0.25, 0.8436], ["S", "2e", 0.7725, 0.25, 0.4728]], "relaxed_in": "r²SCAN", "starting_structure": "a calculated one from the Open Quantum Materials Database"}, "values": {"sites": {"Sr": {"Vzz_1e21_V_per_m2": 2.03, "asymmetry": 0.65, "isotope": "87Sr", "quadrupole_coupling_size_MHz": 15.0, "highest_NQR_line_MHz": 2.41}, "Cu": {"Vzz_1e21_V_per_m2": 1.2, "asymmetry": 0.61, "Vzz_axis": "at 27° to its shortest bond (to S)", "isotope": "63Cu", "quadrupole_coupling_size_MHz": 6.41, "highest_NQR_line_MHz": 3.4}, "Sc": {"Vzz_1e21_V_per_m2": -1.19, "asymmetry": 0.65, "isotope": "45Sc", "quadrupole_coupling_size_MHz": 6.35, "highest_NQR_line_MHz": 1.3}, "S1": {"Vzz_1e21_V_per_m2": 2.79, "asymmetry": 0.38, "isotope": "33S", "quadrupole_coupling_size_MHz": 4.69, "highest_NQR_line_MHz": 2.4}, "S2": {"Vzz_1e21_V_per_m2": -1.28, "asymmetry": 0.21, "isotope": "33S", "quadrupole_coupling_size_MHz": 2.15, "highest_NQR_line_MHz": 1.08}, "S3": {"Vzz_1e21_V_per_m2": -4.08, "asymmetry": 0.64, "isotope": "33S", "quadrupole_coupling_size_MHz": 6.85, "highest_NQR_line_MHz": 3.65}}}, "ground_state": {"method": "r²SCAN", "program": "dft", "energy_above_hull_meV_per_atom": 16, "magnetic_order": "none"}, "notes_on_the_results": {"notes": ["By Löwdin's projections, Cu's d orbitals hold 9.77 electrons, and dxy + dx²−y² − (dxz + dyz)/2 − dz² is +0.02, with z along the axis of Vzz. These counts move charge from anions to cations, so they compare only between sites with like neighbours, and to about 0.03 electron. A positive imbalance makes Vzz more positive, but uneven p orbitals, which aren't counted, often outweigh it.", "The remaining notes are on the crystal's structure and ground state.", "The crystal lies 16 meV per atom above another structure of this formula, one from Alexandria in space group Cmcm."]}, "run_times": {"this_property": ["r²SCAN single point with electric field gradients (12 atoms, 150 k-points): 19 s on 4 vCPUs (AMD EPYC).", "r²SCAN single point (12 atoms, 150 k-points): 28 s on 4 vCPUs (AMD EPYC).", "Together these used 3.1 vCPU-minutes."]}}